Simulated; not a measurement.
{"title": "Ti dissolved in Ir", "series": ["Guests in Ir, on the host's site", "Ti in elemental metals, on the host's site"], "method": "Plane-wave PAW DFT in our DFT code, in a neutral periodic cell of the ideal crystal, of fixed size, at 0 K, with no zero-point energy or spin–orbit coupling. The learned potential PET-OMat-S 1.0 proposed starting structures, and gives none of the values. r²SCAN relaxed them with quicker settings: a 2×2×2 k-mesh, a smearing of 0.2 eV, coarser grids, larger cores for a host's late metals, and plane waves that fade out around 390 eV. r²SCAN's energies are single points at those structures, on a 6×6×6 mesh (interpolated from a coarser one) with that cutoff at 570 eV and a search for lower electronic and magnetic states, and are extrapolated from a smearing of 0.1 eV to none. PBEsol, RPBE and optB86b-vdW gave single points on the coarse mesh, with spin only where r²SCAN has moments and with those structures stretched to each one's own lattice, and take r²SCAN's correction for the mesh.", "definitions": "A solution energy is that of putting one guest atom in the crystal, and is positive where that costs energy. The guest comes from hexagonal close-packed Ti. A removed host atom joins the host. A relaxation volume is by how much the defect would swell a free crystal, from the cell's pressure. The strain energy is roughly what that swelling would take off the solution energy, and hasn't been taken off. A route's highest saddle includes the making of any vacancy, and so is its activation energy in equilibrium, along its easiest direction. Routes and sites that aren't listed aren't compared, and may be lower.", "known_errors": "These solution energies haven't been checked against measurements. In metals, solutes' activation energies by vacancies were on average 6% off the measured ones, and their differences 74%. That misses our mark for the differences. In tests, a final mesh 1.6 times as dense moved 9 solution energies by 0.03 eV on average (0.9% of their size, and 0.06 eV at most). Cells of twice the size moved 15 solution energies by 0.05 eV on average (1.4% of their size, and 0.19 eV at most). VASP in our DFT code's place moved 9 solution energies by 0.01 eV on average (0.3% of their size, and 0.03 eV at most).", "doubts": ["Some of these results are doubtful; see the notes after them."], "host": {"name": "Ir", "structure": "face-centred cubic", "space_group": "Fm-3m (225)", "r²SCAN lattice constants, Å": [3.845, 3.845, 3.845], "r²SCAN bulk modulus, GPa": 377, "supercell": "108 sites, at least 11.53 Å from their images"}, "sites": {"on the Ir site": {"solution energy, eV": {"r²SCAN": -2.97, "PBEsol": -2.82, "RPBE": -2.73, "optB86b-vdW": -2.84}, "agreement": "r²SCAN, PBEsol, RPBE and optB86b-vdW put it from -2.97 to -2.73 eV, a spread of 8% of r²SCAN's value.", "in r²SCAN": {"guest's nearest atoms' distances, Å": {"Ir": [2.7, 2.7, 2.7, 2.7, 2.7, 2.7, 2.7, 2.71, 2.71, 2.71, 2.71, 2.71]}, "guest's Bader charge, e": 1.62, "guest's Bader volume, Å³": 8.1, "guest's moment, μB": 0.0, "relaxation volume, Å³": 0.4, "those distances in the perfect crystal, Å": {"Ir": [2.72, 2.72, 2.72, 2.72, 2.72, 2.72, 2.72, 2.72, 2.72, 2.72, 2.72, 2.72]}, "guest's distance from the site, Å": 0.0, "largest move of a host atom, Å": 0.02, "strain energy of the fixed cell, eV": 0.0, "atoms around the guest (x y z from it, Å)": "Ir 1.91 0.00 1.91; Ir -1.91 1.91 0.00; Ir 0.00 1.91 1.91; Ir 0.00 -1.91 1.91; Ir 1.91 1.91 0.00; Ir -1.91 0.00 1.91; Ir 1.91 -1.91 0.00; Ir 0.00 1.91 -1.91; Ir 1.91 0.00 -1.91; Ir -1.91 0.00 -1.91; Ir -1.91 -1.91 0.00; Ir 0.00 -1.91 -1.91"}}}, "compared": {"each route's highest saddle over the guest on its lowest site, eV": {"by vacancies": {"r²SCAN": 4.42, "PBEsol": 4.79, "RPBE": 4.04, "optB86b-vdW": 4.46}}}, "notes_on_the_results": {"doubts": ["The route by vacancies has doubts, which its own record lists."]}, "run_times": ["r²SCAN relaxation of the perfect supercell, in our DFT code (108 atoms): 62 s on 16 vCPUs (AMD EPYC).", "r²SCAN single points at the full cutoff, on the fine mesh with a search for lower electronic states, and on the coarse mesh, in our DFT code, 2 runs (108 atoms): 1,034 to 1,532 s each on 16 vCPUs (AMD EPYC).", "single points in PBEsol, RPBE, optB86b-vdW, in our DFT code, 2 runs (108 atoms): 226 to 301 s each on 8 vCPUs (AMD EPYC).", "relaxations of a reference crystal or molecule in each functional, in our DFT code, 4 runs (1 to 2 atoms): 8 to 19 s each on 8 vCPUs (AMD EPYC).", "a search for single sites' forms with the learned potential PET-OMat-S 1.0, which only proposes structures (108 atoms): 43 s on 4 vCPUs (Intel Xeon).", "r²SCAN relaxations of one site, in our DFT code (108 atoms): 219 s on 8 vCPUs (AMD EPYC)."]}